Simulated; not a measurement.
{"formula": "Zr5Ti4Ir4", "space_group": "I4/m", "property": "optical response and colour of a metal", "method": {"name": "r²SCAN", "program": "dft", "known_error": "In our tests on 21 metals, its reflectance near 633 nm missed the measured one by 4 percentage points in the median, but by 19 to 28 in copper, TiN and AuAl₂, and in an earlier test by 38 in VN."}, "notes": ["The spectrum is that of independent particles, without local fields or spin–orbit coupling. The free electrons' damping isn't calculated, but taken as 0.1 eV. The transitions between bands are smeared by 0.1 eV, and their lifetimes, which would smooth peaks and dips, are left out.", "A reflectance is a flat surface's at normal incidence, and the colour is that of its mirror reflection in daylight. They and ε are means over polarisations. The film is free-standing and has that mean ε, and the sunlight is AM1.5G. The sphere is far smaller than the wavelength, and a value for a range is a mean over photon energy. The dip is the lowest clear local minimum from 390 to 750 nm, and its place is only rough.", "The lowest plasmon is taken as the first energy at which ε₁ rises through zero with an ε₂ under 2, or under 5 if that zero is sharp. The strongest peak of energy loss can lie far higher. Over 8 eV ε₁ often grazes zero, so the plasmon can be many eV wide, and another zero could have counted. Its energy hasn't been tested against measurement."], "values": {"unscreened_plasma_energy_of_free_electrons_eV": 2.34, "least_unscreened_plasma_energy_over_polarisations_eV": 2.23, "polarisation_of_plasmon_and_onset": "along c", "lowest_plasmon_eV": 15.94, "interband_onset_eV": null, "reflectance_percent": {"450 nm": 45, "550 nm": 51, "633 nm": 53, "650 nm": 53}, "permittivity_at_633_nm": {"ε1": 2.0, "ε2": 21}, "dip_in_reflectance": {"wavelength_nm": 440, "reflectance_percent": 44}, "interband_ε2": {"0.5 eV": 88, "0.75 eV": 62, "1 eV": 43, "1.25 eV": 31, "1.5 eV": 23, "2 eV": 21, "3 eV": 15, "5 eV": 12}, "colour_CIELAB": {"L*": 77, "a*": 0, "b*": 6, "C*": 6}, "sunlight_absorbed_by_an_opaque_piece_percent": 43, "daylight_through_a_10_nm_film_percent": 24, "width_of_hyperbolic_range_eV": 0.0, "absorption_of_a_small_sphere_in_water_um2_per_um3": {"400 to 700 nm": 14, "700 to 1350 nm": 5.3}, "mean_interband_ε2_from_800_to_2500_nm": 47}, "structure": {"cell": {"a": 10.644, "c": 4.312}, "sites": [["Zr", "2a", 0, 0, 0], ["Zr", "8h", 0.3078, 0.3699, 0], ["Ti", "8h", 0.1017, 0.5817, 0], ["Ir", "8h", 0.0795, 0.2601, 0]], "relaxed_in": "r²SCAN", "starting_structure": "a calculated one from the Alexandria database"}, "ground_state": {"method": "r²SCAN", "program": "dft", "energy_above_hull_meV_per_atom": 69, "magnetic_order": "none"}, "notes_on_the_results": {"notes": ["The free electrons' plasma energy is 2.34 eV (2.2 across c and 2.6 along c). The plasmon is given for light polarised along c, where the crystal conducts best. That polarisation's ε₁ first rises through zero at 1.59 eV, but with an ε₂ of 20 that is too damped to count as a plasmon. The lowest zero that is sharp, or has little loss, is the plasmon at 15.94 eV.", "Up to 8 eV, the mean ε₂ of the transitions between bands has a local peak of 18 at 4.2 eV. For light polarised along c, the ε₂ of the transitions between bands is already over 1 at 0.3 eV, the lowest energy that is looked at, so no onset is given. A clear window, in which it stays under 1 just above the plasmon, is looked for only where the plasmon lies under 5 eV.", "At 633 nm, depending on the polarisation, it reflects 55% across c and 50% along c, a contrast of 5 points.", "The absorption of a small sphere of it in water has no strong, clear peak between 0.5 and 5 eV, but rises to 45 μm² per μm³ by 5 eV. The sphere's plasmon needs ε₁ near −3.5 and a small ε₂.", "From 3.96 eV to 4.22 eV, ε₁ is negative for one polarisation and positive for another, and that is the widest of several such stretches. But to count as hyperbolic it has to be larger in size than ε₂ in both, and no such range is 0.05 eV wide. Within that stretch it comes nearest at 4.16 eV, where ε is −0.81 + 18i across c and 0.80 + 17i along c."]}, "run_times": {"this_property": ["r²SCAN single point with independent-particle optics (13 atoms, 320 k-points, 80-point k-mesh for the optics, 225 bands, k·p interpolation between the k-points): 3.9 min on 4 vCPUs (Intel Xeon)."]}}